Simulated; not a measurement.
{"title": "Electromigration: the electrons' wind on dissolved Ga as it jumps into a vacancy of Al", "method": "Plane-wave PAW DFT, at 570 eV with a Fermi–Dirac smearing of 0.1 eV and no spin–orbit coupling, in a cell of 64 sites at the cold lattice. r²SCAN relaxed this named jump's ends, from shaken starts, and its path, by a nudged elastic band of five images, and searched its start and top for lower electronic states. Other routes through the crystal weren't searched here. On a spline through that band, and with no further relaxation, 9 images (half of them by symmetry) gave self-consistent Hamiltonians on 5×5×5 k-points, which the program projected on s, p and d orbitals on 2×2×2. The highest energy is that of a parabola through the top three. The wind is from our own script, and not from that program. It sets each Hamiltonian into the infinite crystal, solves for the scattered waves at the Fermi level (broadened by 0.06 eV) to all orders, fills them as a current would with one relaxation time for all, and sums their work on the atom and its yielding neighbours. Between images it interpolates the Hamiltonians by a cubic, and takes more points of that wherever the force peaks. PBEsol, RPBE and LAK take the same path, scaled to each one's own volume of the crystal, and start from the same spin state. This is a jump in the bulk, whereas atoms in a thin line mostly move along its boundaries and faces. LAK's energies aren't given.", "our tests": "From cells of 64 sites to ones of 108 or 125, r²SCAN's K changed by 1 to 11% for the own atoms of Al, Cu and Mo, by 9 µΩ·cm (over half of a value near zero) for Rh's, and by 40% for Ni in NiAl. From about 100 sites to twice as many, it changed by 7% for that jump and by 4% for one of Al in CuAl2. Twice as many images changed it by 2% or less for Mn in Cu and Nb in Al3Nb, by 3 and 12 µΩ·cm (17% and nearly all, of values near zero) for Ir in IrAl and Rh in RhSi, and by 6 to 48% for Co in Cu, Rh, Ir, W and Co2Si, whose electronic state seems to switch on the way. A band of 11 images changed it by at most 5% in five crooked jumps, and twice the broadening raised Mo's by 11%. On unrelaxed jumps in PBEsol, a rough second route through the program's own linear response gave the force at the top within about 15% in Cu and Al and 35% in Mo. The single relaxation time is untested, and matters most where electrons and holes nearly cancel.", "lab check": "This method missed its lab check. Against 14 firmly measured effective charges times resistivities, nearly all in noble or simple metals, the main method had the wrong sign in 1 (sodium, whose cold cell distorted), and erred by a factor of 1.7 on average, with a wrong sign counted as tenfold. Against 14 less certain ones it had the wrong sign in 4, and the factor was 3.3. In transition metals its sign was wrong in 3 of 4. Most measurements include the direct force, and laboratories differ severalfold. We found none for Ru, Mo, Rh, Ir, W or a compound.", "host": {"formula": "Al", "structure": "fcc", "space group": "Fm-3m (225)", "a, b and c in r²SCAN, Å": [3.995, 3.995, 3.995]}, "jump": {"sites": "from the Al site to another", "length, Å": 2.83, "in units of a, b and c": [0.0, 0.5, 0.5]}, "result": {"about": "K is the current's work over the whole jump, divided by the jump's length, the charge e and the current density. It's negative where the atom is pushed along the electrons' flow, towards the anode, and K over the metal's resistivity is the wind's part of this jump's effective charge Z*. The field's direct force isn't in it. An element's measured Z* combines all the jumps that carry it through the crystal, and a solute's also has the flow of vacancies around it.", "the wind's coefficient K, in µΩ·cm, for a current along the jump": {"r²SCAN": -138, "PBEsol": -145, "RPBE": -149, "LAK": -128}, "K with the Fermi level 0.05 eV lower and higher, in r²SCAN": [-135, -142], "direction": "As calculated, with the current along the jump, the wind pushes it along the electrons' flow in each method, and their range is 15% of their mean.", "the size of its mean force at 10 MA/cm², in r²SCAN, eV/µm": 0.14, "the highest energy over the start, with no current, eV": {"r²SCAN": 0.43, "PBEsol": 0.37, "RPBE": 0.33}, "rates": {"about": "The common logarithm of (kT/h) exp(−E/kT), per second, for this jump once the vacancy is there, with the highest energy as E. The prefactor is assumed, so it may be a power of ten or two off. In our tests, larger cells changed such barriers by up to 7%, or by up to about 2.5 powers of ten at 105 °C.", "105 °C": {"r²SCAN": 7.2, "PBEsol": 8.0, "RPBE": 8.5}, "400 °C": {"r²SCAN": 9.9, "PBEsol": 10.4, "RPBE": 10.7}}}, "along the path, in r²SCAN": {"the atom's progress along the jump at each image, Å": [0.1, 0.4, 0.73, 1.07, 1.41, 1.76, 2.1, 2.43, 2.73], "energy at each image, eV": [0.0, 0.08, 0.24, 0.38, 0.43, 0.38, 0.24, 0.08, 0.0], "K in each stretch between images, µΩ·cm": [-110, -137, -164, -177, -176, -164, -137, -110], "its nearest atoms in r²SCAN, Å": {"at the start": ["2 Al at 2.76", "2 Al at 2.77", "2 Al at 2.83", "1 Al at 2.87", "3 Al at 2.88", "1 Al at 2.92"], "at the top": ["4 Al at 2.56"]}, "the whole defect's resistivity, µΩ·cm per at.%": {"by our script, with Ziman's formula, along the jump": {"at the start": 1.86, "at the middle image": 2.54}, "at the start, as a mean over directions": {"by that formula": 1.85, "by the program's own solver, in r²SCAN": 1.78}}}, "series": ["The electrons' wind on dissolved Ga in conductors for wiring", "The electrons' wind on atoms that jump 2.83 Å into a vacancy of Al"], "structures, in r²SCAN": {"crystal": {"primitive vectors, Å": [[0.0, 1.9977, 1.9977], [1.9977, 0.0, 1.9977], [1.9977, 1.9977, 0.0]], "atoms, Å": ["Al 0 0 0"], "supercell, in primitive vectors": [[4, 0, 0], [0, 4, 0], [0, 0, 4]]}, "the jump's two sites, Å": [[0.0, 0.0, 0.0], [0.0, 1.9977, 1.9977]], "the atom and its nearest at the start, from its first site": ["Ga 0.001 0.067 0.068", "Al 1.971 2.002 0.023", "Al 1.974 0.024 2.003", "Al -1.977 2.003 0.022", "Al -1.978 0.02 2.005", "Al 0.001 -1.997 2.004", "Al 0 2.003 -2.001", "Al -1.998 -0.001 -1.996", "Al -2.001 -1.996 0.004", "Al 1.998 0.002 -1.999", "Al 1.999 -2 -0.001", "Al 0 -1.997 -1.997", "Al 0 0.024 3.972", "Al 0 3.972 0.023", "Al -3.989 -0.001 0.003", "Al 3.992 0.001 0", "Al 0 -3.994 0", "Al 0 0.001 -3.992"], "the atom and its nearest at the top, from its first site": ["Ga 0 0.999 0.999", "Al 2.111 2.025 -0.03", "Al -2.111 -0.027 2.028", "Al 2.112 -0.028 2.027", "Al -2.112 2.026 -0.029", "Al -0.001 -1.938 1.962", "Al 0.001 3.936 0.036", "Al -0.001 1.965 -1.94", "Al 0.001 0.033 3.938", "Al -1.978 1.999 3.963", "Al 1.978 -0.001 -1.965", "Al -1.977 3.963 2.003", "Al 1.977 -1.966 -0.005", "Al -1.981 -0.004 -1.965", "Al 1.981 2.002 3.962", "Al -1.983 -1.967 -0.001", "Al 1.983 3.965 1.999", "Al 0 3.972 3.97", "Al 0 -1.974 -1.972"]}, "run_times": ["r²SCAN relaxation of the perfect crystal (1 atoms): 3 s on 8 vCPUs (AMD EPYC).", "r²SCAN relaxations and nudged elastic band in the DFT code (63 atoms): 600 s on 16 vCPUs (Intel Xeon 6975P-C).", "r²SCAN single points along a jump, with their models in local orbitals, in the DFT code (63 atoms): 347 s on 16 vCPUs (AMD EPYC).", "PBEsol stresses of the perfect crystal, for its volume, in the DFT code (1 atoms): 5 s on 8 vCPUs (AMD EPYC).", "PBEsol single points along a jump, with their models in local orbitals, in the DFT code (63 atoms): 629 s on 16 vCPUs (AMD EPYC 9755).", "RPBE stresses of the perfect crystal, for its volume, in the DFT code (1 atoms): 6 s on 8 vCPUs (AMD EPYC).", "RPBE single points along a jump, with their models in local orbitals, in the DFT code (63 atoms): 287 s on 16 vCPUs (AMD EPYC 9R45).", "LAK stresses of the perfect crystal, for its volume, in the DFT code (1 atoms): 6 s on 8 vCPUs (AMD EPYC).", "LAK single points along a jump, with their models in local orbitals, in the DFT code (63 atoms): 606 s on 16 vCPUs (Intel Xeon 6975P-C).", "r²SCAN residual resistivity in the DFT code (63 atoms): 64 s on 16 vCPUs (AMD EPYC)."]}